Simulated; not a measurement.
{"formula": "C12H13F3N2O4", "space_group": "P2_1", "property": "electric field gradients and quadrupole couplings", "method": {"name": "r²SCAN+rVV10", "program": "dft", "known_error": "In our tests on 74 crystals, 83 quadrupole couplings of various elements lay typically 10% from the measured ones, and within 25% four times in five, though small ones can be far off."}, "notes": ["The gradients are for atoms at rest. Vzz is the tensor's principal value of largest size. A coupling is the size of eQVzz/h, for the isotope's tabulated quadrupole moment Q (Stone, IAEA, INDC(NDS)-0833, 2021). A site's number counts its element's sites in the structure's order.", "Our tests had no ²H, and no ¹⁴N in a molecule. Where water or a CH₃, NH₃ or NH₄ group turns, a measured coupling is an average, and can be far smaller.", "The remaining notes are on the crystal's structure and ground state.", "In a crystal of molecules, the gap in r²SCAN+rVV10 was typically 35 to 45% narrower than by G₀W₀ in our tests."], "caution": "Some of these results are doubtful; see the notes after them.", "structure": {"cell": {"a": 7.796, "b": 5.872, "c": 13.6, "beta": 93.12}, "sites": [["C", "2a", 0.0114, -0.0069, 0.3718], ["C", "2a", 0.143, 0.5933, 0.038], ["C", "2a", 0.1648, 0.7231, 0.1234], ["C", "2a", 0.1758, 0.1335, 0.3991], ["C", "2a", 0.2126, 0.6659, 0.9513], ["C", "2a", 0.2525, 0.9293, 0.1211], ["C", "2a", 0.2906, 0.1145, 0.7931], ["C", "2a", 0.3068, 0.8675, 0.9498], ["C", "2a", 0.3241, 1, 0.0349], ["C", "2a", 0.3499, 0.0604, 0.6911], ["C", "2a", 0.3926, 0.9465, 0.8598], ["C", "2a", 0.4005, 0.8109, 0.7012], ["H", "2a", 0.0732, 0.4336, 0.0388], ["H", "2a", 0.1176, 0.6618, 0.1919], ["H", "2a", 0.1534, 0.0807, 0.7954], ["H", "2a", 0.1948, 0.5642, 0.8853], ["H", "2a", 0.2495, 0.078, 0.6323], ["H", "2a", 0.2691, 1.0331, 0.1869], ["H", "2a", 0.3161, 0.2903, 0.8151], ["H", "2a", 0.3449, 0.4922, 0.4071], ["H", "2a", 0.3508, 0.7684, 0.4415], ["H", "2a", 0.3963, 0.1575, 0.0335], ["H", "2a", 0.4772, 0.1052, 0.5256], ["H", "2a", 0.5294, 0.8616, 0.3329], ["H", "2a", 0.5197, 1.0163, 0.8805], ["O", "2a", 0.1909, 0.3183, 0.357], ["O", "2a", 0.2727, 0.0395, 0.4639], ["O", "2a", 0.4214, 0.7516, 0.7958], ["O", "2a", 0.422, 0.6773, 0.6353], ["N", "2a", 0.4264, 0.6331, 0.42], ["N", "2a", 0.5052, 0.1936, 0.6735], ["F", "2a", 0.0744, 0.5677, 0.7104], ["F", "2a", 0.0491, 0.7721, 0.3572], ["F", "2a", 0.097, 0.5011, 0.5546]], "relaxed_in": "r²SCAN+rVV10", "starting_structure": "a measured one from the Crystallography Open Database"}, "values": {"sites": {"C1": {"Vzz_1e21_V_per_m2": -4.54, "asymmetry": 0.02}, "C2": {"Vzz_1e21_V_per_m2": 3.19, "asymmetry": 0.06}, "C3": {"Vzz_1e21_V_per_m2": 3.09, "asymmetry": 0.07}, "C4": {"Vzz_1e21_V_per_m2": 3.14, "asymmetry": 0.19}, "C5": {"Vzz_1e21_V_per_m2": 2.76, "asymmetry": 0.12}, "C6": {"Vzz_1e21_V_per_m2": 3.16, "asymmetry": 0.09}, "C7": {"Vzz_1e21_V_per_m2": 1.08, "asymmetry": 0.86}, "C8": {"Vzz_1e21_V_per_m2": 2.43, "asymmetry": 0.62}, "C9": {"Vzz_1e21_V_per_m2": 2.77, "asymmetry": 0.16}, "C10": {"Vzz_1e21_V_per_m2": 2.15, "asymmetry": 0.79}, "C11": {"Vzz_1e21_V_per_m2": 4.9, "asymmetry": 0.17}, "C12": {"Vzz_1e21_V_per_m2": -3.7, "asymmetry": 0.96}, "H1": {"Vzz_1e21_V_per_m2": 2.84, "asymmetry": 0.06, "isotope": "2H", "quadrupole_coupling_size_MHz": 0.196, "highest_NQR_line_MHz": 0.15}, "H2": {"Vzz_1e21_V_per_m2": 2.88, "asymmetry": 0.06, "isotope": "2H", "quadrupole_coupling_size_MHz": 0.199, "highest_NQR_line_MHz": 0.152}, "H3": {"Vzz_1e21_V_per_m2": 2.75, "asymmetry": 0.02, "isotope": "2H", "quadrupole_coupling_size_MHz": 0.19, "highest_NQR_line_MHz": 0.144}, "H4": {"Vzz_1e21_V_per_m2": 2.93, "asymmetry": 0.06, "isotope": "2H", "quadrupole_coupling_size_MHz": 0.202, "highest_NQR_line_MHz": 0.155}, "H5": {"Vzz_1e21_V_per_m2": 2.56, "asymmetry": 0.04, "isotope": "2H", "quadrupole_coupling_size_MHz": 0.177, "highest_NQR_line_MHz": 0.135}, "H6": {"Vzz_1e21_V_per_m2": 2.87, "asymmetry": 0.06, "isotope": "2H", "quadrupole_coupling_size_MHz": 0.199, "highest_NQR_line_MHz": 0.152}, "H7": {"Vzz_1e21_V_per_m2": 2.76, "asymmetry": 0.02, "isotope": "2H", "quadrupole_coupling_size_MHz": 0.191, "highest_NQR_line_MHz": 0.144}, "H8": {"Vzz_1e21_V_per_m2": 2.1, "asymmetry": 0.09, "isotope": "2H", "quadrupole_coupling_size_MHz": 0.145, "highest_NQR_line_MHz": 0.112}, "H9": {"Vzz_1e21_V_per_m2": 2.4, "asymmetry": 0.06, "isotope": "2H", "quadrupole_coupling_size_MHz": 0.166, "highest_NQR_line_MHz": 0.127}, "H10": {"Vzz_1e21_V_per_m2": 2.89, "asymmetry": 0.07, "isotope": "2H", "quadrupole_coupling_size_MHz": 0.2, "highest_NQR_line_MHz": 0.154}, "H11": {"Vzz_1e21_V_per_m2": 2.46, "asymmetry": 0.06, "isotope": "2H", "quadrupole_coupling_size_MHz": 0.17, "highest_NQR_line_MHz": 0.13}, "H12": {"Vzz_1e21_V_per_m2": 2.97, "asymmetry": 0.22, "isotope": "2H", "quadrupole_coupling_size_MHz": 0.205, "highest_NQR_line_MHz": 0.165}, "H13": {"Vzz_1e21_V_per_m2": 2.56, "asymmetry": 0.07, "isotope": "2H", "quadrupole_coupling_size_MHz": 0.177, "highest_NQR_line_MHz": 0.136}, "O1": {"Vzz_1e21_V_per_m2": -13.1, "asymmetry": 0.29, "isotope": "17O", "quadrupole_coupling_size_MHz": 8.13, "highest_NQR_line_MHz": 2.4}, "O2": {"Vzz_1e21_V_per_m2": -12.5, "asymmetry": 0.62, "isotope": "17O", "quadrupole_coupling_size_MHz": 7.71, "highest_NQR_line_MHz": 2.17}, "O3": {"Vzz_1e21_V_per_m2": 14.2, "asymmetry": 0.42, "isotope": "17O", "quadrupole_coupling_size_MHz": 8.81, "highest_NQR_line_MHz": 2.56}, "O4": {"Vzz_1e21_V_per_m2": -13.9, "asymmetry": 0.09, "isotope": "17O", "quadrupole_coupling_size_MHz": 8.61, "highest_NQR_line_MHz": 2.58}, "N1": {"Vzz_1e21_V_per_m2": 6.3, "asymmetry": 0.15, "Vzz_axis": "towards a neighbouring N", "isotope": "14N", "quadrupole_coupling_size_MHz": 3.11, "highest_NQR_line_MHz": 2.45}, "N2": {"Vzz_1e21_V_per_m2": -13.5, "asymmetry": 0.68, "Vzz_axis": "at 59° to the line to its nearest atom, an H", "isotope": "14N", "quadrupole_coupling_size_MHz": 6.66, "highest_NQR_line_MHz": 6.13}, "F1": {"Vzz_1e21_V_per_m2": 27.0, "asymmetry": 0.06}, "F2": {"Vzz_1e21_V_per_m2": 26.8, "asymmetry": 0.02}, "F3": {"Vzz_1e21_V_per_m2": 27.3, "asymmetry": 0.03}}}, "ground_state": {"method": "r²SCAN+rVV10", "program": "dft", "energy_above_hull_meV_per_atom": 276, "magnetic_order": "none"}, "notes_on_the_results": {"notes": ["By Löwdin's projections, N1's p orbital along the axis of Vzz holds 1.12 electrons, and the two across it 1.43 each on average; N2's p orbital along the axis of Vzz holds 1.76 electrons, and the two across it 1.10 each on average. These counts move charge from anions to cations, so they compare only between sites with like neighbours, and to about 0.03 electron. In our tests such counts followed large changes of a gradient, but not always those of about 10%.", "Where the asymmetry is near 1, Vzz's sign and axis say little.", "The remaining notes are on the crystal's structure and ground state.", "Its volume ends 9% smaller than in the measured structure from which it began. The calculation leaves out thermal and zero-point expansion."]}, "run_times": {"this_property": ["r²SCAN+rVV10 single point with electric field gradients (68 atoms, 80 k-points): 18 s on 16 vCPUs (AMD EPYC).", "r²SCAN+rVV10 single point (68 atoms, 80 k-points): 28 s on 16 vCPUs (AMD EPYC).", "Together these used 12 vCPU-minutes."]}}